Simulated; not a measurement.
{"formula": "Tl3OCl", "space_group": "P6_3/mmc", "property": "Bader charges", "method": {"name": "r²SCAN+rVV10, with Bader's analysis of the density", "program": "our DFT code", "known_error": "In our tests on over 100 crystals, our DFT code's and VASP's mean charges of an element differed by 0.01 e in the median, and by about 0.3 e at most, in perchlorates, where our DFT code's match a calculation with all the electrons."}, "notes": ["A Bader charge is not an oxidation state: in a salt it's usually smaller, and in an alloy it also counts how the atoms share the space.", "Our own script averages the atoms' charges, and gives any maximum of the density on a bond between two like atoms of a non-metal or metalloid to those atoms.", "The values leave out spin–orbit coupling.", "The remaining notes are on the crystal's structure and ground state.", "The gap in r²SCAN+rVV10 is typically 20 to 30% too narrow, by our tests.", "With spin–orbit coupling a gap in r²SCAN+rVV10 is usually too narrow, so it needn't be nearer the real one than the gap without."], "structure": {"cell": {"a": 6.866, "c": 6.231}, "sites": [["Tl", "6h", 0.8334, 0.6668, 0.25], ["O", "2a", 0, 0, 0], ["Cl", "2c", "1/3", "2/3", 0.25]], "relaxed_in": "r²SCAN+rVV10", "starting_structure": "a calculated one from the Open Quantum Materials Database"}, "values": {"mean_charges_e": {"Tl": 0.65, "O": -1.18, "Cl": -0.76}, "mean_basin_volumes_Å3": {"Tl": 27.8, "O": 13.0, "Cl": 30.9}}, "ground_state": {"method": "r²SCAN+rVV10", "program": "our DFT code", "energy_above_hull_meV_per_atom": 34, "magnetic_order": "none"}, "run_times": {"this_property": ["Our DFT code, r²SCAN+rVV10 single point with Bader charges (10 atoms, 6×6×6 k-mesh): 21 s on 4 vCPUs (Intel Xeon)."]}}